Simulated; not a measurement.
{"formula": "Y3Al5O12", "space_group": "Ia-3d", "property": "the phonon spectrum, its stability, and the vibrational entropy and zero-point energy", "method": {"name": "harmonic phonons, starting from the crystal as relaxed in r²SCAN", "program": "dft", "settings": {"functional": "r2SCAN"}, "run_in": "r²SCAN", "as_run": ["Harmonic phonons with r²SCAN, by frozen waves at 2 distinct wavevectors, interpolated by phonopy from a superlattice that is at least 12 Å across. The LO–TO splitting is from Born charges and ε∞ found by perturbation theory with r²SCAN."], "by_quantity": ["standard entropy: r²SCAN, harmonic, at 298 K", "heat capacity: r²SCAN, harmonic, at constant volume, at 298 K", "highest phonon at Γ without LO–TO splitting: r²SCAN, harmonic"], "in_general": "Force constants come from frozen waves, after relaxing the crystal again if the functional is another, and the LO–TO splitting from Born charges. Anharmonicity is left out, so a structure that heat keeps stable can have imaginary modes. Soft modes depend strongly on the cell, and therefore on the functional. Nine in ten simple crystals' entropies lie within 6% of measured ones (76 tests; CRC Handbook; Robie and Hemingway, 1995). The DFT code gives the forces and Born charges. Our own scripts find the force constants and frequencies at the calculated wavevectors. phonopy interpolates between them, and the scripts sum over its modes."}, "notes": ["Harmonic phonons with r²SCAN, by frozen waves at 2 distinct wavevectors, interpolated by phonopy from a superlattice that is at least 12 Å across. The LO–TO splitting is from Born charges and ε∞ found by perturbation theory with r²SCAN.", "Dispersion: the lowest and highest modes' frequencies in cm⁻¹ along three lines from Γ, in the reciprocal axes of the conventional cell, up to the wave that doubles the primitive cell. A point with * is interpolated. At ζ = 0 the modes have the field of a long wave along that line."], "structure": {"cell": {"a": 12.01}, "sites": [["Y", "24c", 0.125, 0, 0.25], ["Al", "16a", 0, 0, 0], ["Al", "24d", 0.375, 0, 0.25], ["O", "96h", 0.0307, 0.0504, 0.6489]], "relaxed_in": "r²SCAN", "starting_structure": "a measured one from the Crystallography Open Database"}, "values": {"has_no_imaginary_phonon_by_r²SCAN": true, "lowest_optical_phonon_at_Γ_(negative_if_imaginary)_by_r²SCAN_in_cm⁻¹": 120, "highest_phonon_at_Γ_without_the_LO_shift_by_r²SCAN_in_cm⁻¹": 868, "lowest_phonon_among_the_waves_that_double_the_cell_(negative_if_imaginary)_by_r²SCAN_in_cm⁻¹": 115, "most_imaginary_phonon_(negative_or_0_if_there_is_none)_by_r²SCAN_in_cm⁻¹": 0, "top_of_the_phonon_spectrum_by_r²SCAN_in_cm⁻¹": 868, "mean_phonon_frequency_by_r²SCAN_in_cm⁻¹": 434, "ratio_of_the_lowest_phonon_gap's_upper_edge_to_its_lower_(1_if_there_is_no_gap)_by_r²SCAN": 1.06, "zero-point_energy_by_r²SCAN_in_meV_per_atom": 80.7, "vibrational_entropy_at_298_K_by_r²SCAN_in_J/(K·mol_of_atoms)": 14.2, "harmonic_heat_capacity_at_298_K_by_r²SCAN_in_J/(K·mol_of_atoms)": 17.3}, "notes_on_the_results": {"notes": ["Stability: no mode is imaginary at the wavevectors that were calculated, and the interpolation finds none between them, though it can miss a weak instability to a uniform strain.", "At Γ the optical modes are at 120 (×3), 132 (×3), 141 (×3), 141 (×3), 147 (×3), 160 (×3), 161 (×2), 167, 175, 177 (×3), 186 (×3), 215 (×3), 217 (×2), 217 (×3), 219 (×3), 223 (×3), 240 (×3), 258 (×2), 260 (×3), 260 (×3), 260, 280 (×3), 283 (×3), 289 (×3), 293 (×3), 301 (×3), 308 (×3), 311 (×2), 317, 327 (×3), 331, 331 (×3), 336 (×2), 336 (×2), 353 (×3), 365 (×3), 366 (×2), 367, 369 (×3), 371 (×3), 377 (×3), 386 (×3), 387 (×3), 390, 393 (×3), 399 (×2), 401, 405 (×3), 412 (×3), 427, 433 (×3), 434 (×3), 434 (×2), 437 (×3), 444, 444 (×2), 449 (×3), 453 (×3), 469, 469 (×3), 471 (×3), 471 (×3), 511 (×3), 512 (×3), 516, 520 (×2), 524 (×2), 534 (×2), 536 (×3), 542 (×3), 558, 564 (×3), 569 (×3), 578 (×3), 597 (×3), 612 (×2), 645, 685 (×3), 697 (×3), 698 (×3), 702 (×3), 713 (×2), 724 (×3), 727 (×3), 728 (×3), 754 (×3), 754 (×2), 759, 759 (×2), 760 (×2), 783, 784 (×3), 790 (×3), 794 (×3), 847, 860 (×3) and 868 cm⁻¹. That is without the field of a longitudinal wave, which raises no mode above the highest. No mode elsewhere is higher.", "On the zone's boundary, where a wave doubles the cell, the lowest mode at each point is 115 cm⁻¹ at H. The softest has 64% of its kinetic energy on Y, 20% on O and 16% on Al. Y moves furthest.", "Branches, with each element's share of their kinetic energy: 192 from 0 to 645 cm⁻¹ (57% O, 24% Al, 19% Y); 48 from 685 to 868 cm⁻¹ (72% O, 28% Al). The gap between them is 40 cm⁻¹ wide, and the frequency of its upper edge is 1.06 times that of its lower edge.", "The mean frequency is 434 cm⁻¹. By element it is 197 for Y, 454 for Al and 485 for O. At 298 K the root-mean-square displacement along one axis is 0.059 Å for Y, 0.057 Å for Al and 0.066 Å for O.", "The zero-point energy is 80.7 meV per atom, and the vibrational free energy, with it, is 63 meV per atom at 298 K, −5 at 600 K and −149 at 1000 K. At 298 K the entropy is 14.2 and the heat capacity at constant volume 17.3 J/(K·mol of atoms), which is 69% of 3R. These leave out anharmonicity and thermal expansion.", "Along (ζ, 0, 0), ζ = 0: 0 (×3), 120 (×2), 120, 132 (×3), 141 (×3), 141 (×3), 147 (×3), 160 (×2), 161 (×2), 167, 171, 175, 177 (×2), 178, 186 (×3), …, 794 (×3), 847, 856, 860 (×3), 868; ζ = 1/2*: 66 (×2), 111, 117, 120 (×2), 124, 125 (×2), 130, 132, 137 (×2), 142 (×2), 144, 149 (×2), 152, 157, 162 (×2), …, 847, 854, 857 (×2), 857, 859; ζ = 1: 115 (×6), 115 (×2), 118 (×4), 148 (×6), 153 (×4), 184 (×4), 187 (×6), 210 (×2), 214 (×6), 225 (×6), 250 (×2), 265 (×4), 272 (×6), 274 (×2), 287 (×6), …, 759 (×6), 769 (×2), 799 (×6), 817 (×2), 851 (×6).", "Along (ζ, ζ, 0), ζ = 0: as above; ζ = 1/4*: 48, 49, 82, 117, 118, 123, 127, 128, 133, 134, 136, 140, 140, 141, 143, …, 853, 856, 861, 862, 863; ζ = 1/2*: 90 (×2), 92 (×2), 125 (×2), 125 (×2), 135 (×2), 138 (×2), 140 (×2), 142 (×2), 155 (×2), 156 (×2), 161 (×2), 170 (×2), 177 (×2), 186 (×2), 194 (×2), …, 801 (×2), 810 (×2), 849 (×2), 854 (×2), 861 (×2).", "Along (ζ, ζ, ζ), ζ = 0: as above; ζ = 1/2*: 103 (×4), 115 (×4), 140 (×4), 140 (×4), 155 (×4), 178 (×4), 179 (×4), 185 (×4), 209 (×4), 211 (×4), 220 (×4), 235 (×4), 252 (×4), 256 (×4), 270 (×4), …, 768 (×4), 773 (×4), 789 (×4), 832 (×4), 860 (×4); ζ = 1: 115 (×6), 115 (×2), 118 (×4), 148 (×6), 153 (×4), 184 (×4), 187 (×6), 210 (×2), 214 (×6), 225 (×6), 250 (×2), 265 (×4), 272 (×6), 274 (×2), 287 (×6), …, 759 (×6), 769 (×2), 799 (×6), 817 (×2), 851 (×6)."]}, "run_times": {"this_calculation": ["r²SCAN single point (80 atoms, 16 k-points): 35 s on 4 vCPUs (AMD EPYC).", "r²SCAN single point, 18 runs: from 23 s (80 atoms, 16 k-points) to 57 s (160 atoms, 2×2×2 k-mesh) on 16 vCPUs (AMD EPYC), summing to 11 min.", "r²SCAN DFPT permittivity and Born charges with their ground state (80 atoms, 3×3×3 k-mesh, 3×3×3 k-mesh for the density and further k-points of its own for the field's response): 52 s on 16 vCPUs (Intel Xeon).", "phonopy, phonon spectrum and thermal properties from given force constants (80 atoms): 21 s on 4 vCPUs (Intel Xeon).", "phonopy, phonon dispersion from given force constants (80 atoms): 5 s on 4 vCPUs (Intel Xeon).", "Together these used 3.2 vCPU-hours."]}}